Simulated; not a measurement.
{"formula": "ZrMo2O8", "space_group": "C2/m", "property": "point defect", "of": {"defect": "interstitial H"}, "method": {"name": "DD-RSH-CAM supercell at one k-point, with the atoms relaxed from where r²SCAN+rVV10 left them after a search in PBEsol, and corrected for its size, with r²SCAN+rVV10's changes of energy in a larger supercell of 132 atoms", "program": "VASP 6.6.1, with our DFT code for the band gap and the permittivities, and pydefect 0.10.1 for the correction", "known_error": "This sort of defect wasn't checked systematically, but donors' levels deeper than 0.1 eV were 0.4 eV from measured ones on average, and anion vacancies' 0.2 eV; those tests had no larger supercell and no relaxation in the hybrid."}, "notes": ["Charges from +1 to −1 were calculated, in a supercell of 66 atoms whose images lie 9.7 Å apart. There, at one mean-value k-point, away from Γ, VASP relaxed 24 defect structures with PBEsol, and then, with r²SCAN+rVV10, the best at each charge that the defect held. A relaxation stops, often at its first step in the second functional, once it is predicted to gain under 4 meV more in the first or 8 meV in the second, and that gain is counted. One that runs out of steps may have up to 50 meV left. The size correction (after Kumagai and Oba) uses a static permittivity of 10 to 24 by axis.", "Each charge's spin was chosen in PBEsol, at a k-point that splits degenerate levels, so a higher one may be the true one. Only its likeliest places were calculated, so a lower one may have been missed. Only the nearest neighbours are listed, so longer bonds may be left out.", "The remaining notes are on the crystal's structure and ground state.", "In a wide-gap oxide of Ti, V, Nb, Ta, Mo or W, the gap in r²SCAN+rVV10 is typically 0 to 15% below the measured edge of absorption, by our tests."], "caution": "Some of these results are doubtful; see the notes after them.", "values": {"host_band_gap_eV": 5.92, "stable_charges": [1, 0, -1], "further_charges_may_be_stable": true, "transition_levels": [{"charges": "+1/0", "above_valence_band_eV": 4.31, "below_conduction_band_eV": 1.6}, {"charges": "0/-1", "above_valence_band_eV": 4.93, "below_conduction_band_eV": 0.98}], "capture_of_a_carrier": {"charge_before": 0, "captures": "hole", "zero_phonon_line_eV": 4.31, "relaxation_energy_eV": 1.32, "mean_phonon_energy_meV": 96, "huang_rhys_factor": 13.7, "classical_barrier_to_nonradiative_capture_eV": 1.71, "emission_peak_if_radiative_eV": 3.0, "emission_width_at_300_K_eV": 0.86}}, "structure": {"cell": {"a": 9.713, "b": 6.024, "c": 5.383, "beta": 94.35}, "sites": [["Zr", "2a", 0, 0, 0], ["Mo", "4i", 0.3452, 0, 0.3172], ["O", "4i", 0.1612, 0, 0.284], ["O", "4i", 0.3882, 0, 0.6325], ["O", "8j", 0.107, 0.2446, 0.8243]], "relaxed_in": "r²SCAN+rVV10", "starting_structure": "a calculated one from the Materials Project"}, "ground_state": {"method": "r²SCAN+rVV10", "program": "our DFT code", "energy_above_hull_meV_per_atom": 26, "magnetic_order": "none"}, "notes_on_the_results": {"notes": ["VASP then relaxed the perfect cell and four of the defect's structures in DD-RSH-CAM, on the same lattice but without dispersion forces. The perfect cell's atoms moved by up to 0.13 Å, which gained 1.62 eV, and the defect's structures were given the same moves beforehand. The valence-band top is the perfect cell's highest level, moved by r²SCAN's step from its k-point to the true top. The gap of 5.92 eV is DD-RSH-CAM's by our DFT code on r²SCAN's structure, plus the 0.32 eV by which relaxing widened it at the cell's k-point. DD-RSH-CAM's share of exact exchange falls from 100% at short range to 24% at long range, which is the inverse of the crystal's electronic permittivity, and is half way between at 0.4 Å. Where a band edge is made of d levels whose shell isn't full, DD-RSH-CAM's gap can be far too wide: by 1 to 3 eV in the monoxides from MnO to NiO (Liu et al., 2020, J. Phys.: Condens. Matter 32, 015502). In our tests it is 0.7 eV too wide in TiO₂, whose shell is empty, and in LiCoO₂, whose cobalt has no moment, it is 6.5 eV where HSE06 gives 4.2.", "With r²SCAN+rVV10, VASP also relaxed the states that are stable or nearly so in a larger supercell, of 132 atoms whose images lie 12.3 Å apart, and corrected them likewise. That changed their energies by +0.01 eV at +1 and −0.01 eV at 0. DD-RSH-CAM wasn't run in that cell, and its energies at those charges are given the same changes.", "As the Fermi level rises through the gap, the defect's charge goes from +1 to 0, then −1. (+1/0) lies 4.31 eV above the valence-band top and 1.60 eV below the conduction-band bottom. (0/−1) lies 4.93 eV above the valence-band top and 0.98 eV below the conduction-band bottom.", "Counting from the valence-band top, the study from r²SCAN+rVV10's energies, in HSE06's gap of 4.3 eV, has (+1/0) at 3.13 eV. That puts (+1/0) 1.16 eV below HSE06's conduction-band bottom. That study's energy at a charge of 0 isn't plain r²SCAN's, whose self-interaction tends to spread a carrier. The trapped electron's energy is taken from its orbital, as calculated in the same structure without that carrier.", "At a charge of +1, it has 1 O at 0.98 Å. At a charge of 0, with one unpaired electron and 82% of the atoms' spin on one Mo, it has 1 O at 0.97 Å. At a charge of −1, with two unpaired electrons and 83% of the atoms' spin on two Mo, it has 1 O at 0.96 Å.", "The defect's own relaxation in DD-RSH-CAM gained 0.18 eV at +1, 0.21 eV at 0 and 0.69 eV at −1. With self-interaction taken out, the study in r²SCAN traps an electron 1.16 eV from the conduction-band bottom, at a charge of 0. Methods can differ by half an eV or more on such a carrier, even on one structure.", "From H₂ gas at 1000 K and 1 bar, whatever else that would form, H⁺ costs −3.82 eV with the Fermi level at the valence-band top.", "At a charge of 0 the defect can capture a hole from the valence-band top, which frees 4.31 eV. The atoms then move, by 3.1 amu^½ Å in mass-weighted distance, and give 1.32 eV to phonons, so the emission peaks at 3.00 eV. Of that relaxation, 0.34 eV is the correction for the cell's size, mostly for the ions' polarisation beyond it. The motion and its forces are only those within the cell. By the forces that set off that motion, the phonons' mean energy is 96 meV, and so the Huang–Rhys factor is 14. That makes the band 0.84 eV wide at half its height in the cold, and 0.86 eV at 300 K. The two states' parabolas cross 1.7 eV up, which is the classical barrier to capture without light. Any error in DD-RSH-CAM's gap passes into these energies. Stiff modes rule the phonons' mean energy, so the Huang–Rhys factor is a lower bound. This hybrid's light wasn't checked against measurement.", "No starting structure put a second electron into the first one's distortion, so a state with two may lie lower than any here, which would deepen its level or add one.", "The remaining notes are on the crystal's structure and ground state.", "The crystal's relaxation moved far from the starting structure.", "The crystal lies 26 meV per atom above another structure of this formula, a measured one (COD 1540280) in space group C2/c."]}, "run_times": {"this_property": ["Our DFT code, r²SCAN DFPT permittivity and Born charges with their ground state (11 atoms, 72 k-points, further k-points of its own for the field's response): 10 s on 16 vCPUs (AMD EPYC).", "Our DFT code, RPA@r²SCAN dielectric matrix at one q-point with its ground state (11 atoms, 4 k-points, 655 empty bands, 150 eV screening cutoff): 12 s on 16 vCPUs (AMD EPYC).", "Our DFT code, DD-RSH-CAM single point (11 atoms, 36 k-points): 25 s on 16 vCPUs (AMD EPYC).", "Our DFT code, DD-RSH-CAM's screened stand-in single point with band energies (11 atoms, 36 k-points, bands at 5 k-points): 61 s on 16 vCPUs (AMD EPYC).", "Our DFT code, r²SCAN single point, 2 runs (11 atoms): 8 s (72 k-points) and 14 s (240 k-points) on 4 vCPUs (AMD EPYC).", "Our DFT code, r²SCAN single point with band energies (11 atoms, 72 k-points, bands at 123 k-points): 7 s on 16 vCPUs (AMD EPYC).", "Our DFT code, r²SCAN single point with band energies, 2 runs (11 atoms): 8 s (135 k-points, bands at 4 k-points) and 9 s (72 k-points, bands at 19 k-points) on 4 vCPUs (AMD EPYC).", "Our DFT code, HSE06 single point with band energies (11 atoms, 36 k-points, bands at 5 k-points): 49 s on 16 vCPUs (AMD EPYC).", "Our DFT code, r²SCAN DFPT Γ-point phonons, permittivity and Born charges with their ground state (11 atoms, 72 k-points, further k-points of its own for the field's response): 19 s on 16 vCPUs (AMD EPYC).", "pydefect, finite-size charge corrections, 34 runs: 2 to 5 s each on 4 vCPUs, summing to 82 s.", "Its runs, timed or not, include those on the perfect crystal, and the semilocal search for the defect's structures."]}}